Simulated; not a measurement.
{"series": "A metal's adatom takes a ligand from the terrace and desorbs (the metal and its face: Ru on Ru(10-10); the element that it takes: F; its other ligands, which are O atoms: 0; the atoms of that element on the cell's terrace: 4)", "what_changes": "the atoms of that element that it already has", "about": "These values are gathered from the members' own records, and the series may have further members that aren't given here. A pair of members is compared in the methods that have both. The methods disagree on it if two put it in opposite orders, each by more than any stated margin, and it's otherwise too close to tell if one is within that margin. Signs are counted likewise. A percentage is null where the mean size is within the margin. Agreement between methods doesn't show that they're right.", "quantities": [{"quantity": "the barrier to the ligand's uptake, from the lowest earlier minimum, in eV", "methods_and_checks": ["Plane-wave PAW DFT on slabs in the DFT code, with no zero-point terms. A learned potential proposed the structures, r²SCAN+rVV10 converged them, and any other method is a single point on those. This sort of step hasn't been checked against measurements. In a related check of 14 measured bonds of H, O, Cl and I atoms to metals, r²SCAN+rVV10 overbound by a mean 12% (28% in the four with a halogen), where RPBE erred by 5%. The methods' agreement is therefore also counted without them. Each member's path starts from just one arrangement. So a difference of several tenths of an eV, or as much as a barrier itself, may only reflect the side from which the ligand comes, or a missed path."], "members": [{"member": "1", "note": "Its own record lists a doubt. The barrier counts from before a move of 2.6 Å to the path's start, whose own saddle wasn't located. ", "r²SCAN+rVV10": 0.34, "rev-vdW-DF2": 0.55, "RPBE": 0.6}, {"member": "2", "note": "Its own record lists a doubt.", "r²SCAN+rVV10": 0.1, "rev-vdW-DF2": 0.09, "RPBE": 0.06}, {"member": "3", "note": "Another ligand's bond also changes on the way, so the path isn't that of this uptake alone."}, {"member": "4", "note": "Another ligand's bond also changes on the way, so the path isn't that of this uptake alone."}, {"member": "5", "note": "No path was found."}], "agreement": {"margin": 0.03, "rev-vdW-DF2 against r²SCAN+rVV10": {"on_each_member's_sign": {"agree": 2, "disagree": 0}, "on_each_pair's_order": {"agree": 1, "disagree": 0}, "mean_difference": 0.1, "mean_absolute_difference_as_percent_of_the_mean_size": 50.0, "mean_absolute_difference_in_changes_between_members_as_percent_of_their_mean_size": 91.7}, "RPBE against r²SCAN+rVV10": {"on_each_member's_sign": {"agree": 2, "disagree": 0}, "on_each_pair's_order": {"agree": 1, "disagree": 0}, "mean_difference": 0.11, "mean_absolute_difference_as_percent_of_the_mean_size": 68.2, "mean_absolute_difference_in_changes_between_members_as_percent_of_their_mean_size": 125.0}}}, {"quantity": "the reaction energy of the ligand's uptake, to the lowest adsorbed product found, in eV", "methods_and_checks": ["Plane-wave PAW DFT on slabs in the DFT code, with no zero-point terms. A learned potential proposed the structures, r²SCAN+rVV10 converged them, and any other method is a single point on those. This sort of step hasn't been checked against measurements. In a related check of 14 measured bonds of H, O, Cl and I atoms to metals, r²SCAN+rVV10 overbound by a mean 12% (28% in the four with a halogen), where RPBE erred by 5%. The methods' agreement is therefore also counted without them."], "members": [{"member": "1", "note": "Its own record lists a doubt.", "r²SCAN+rVV10": 0.13, "rev-vdW-DF2": 0.28, "RPBE": 0.47}, {"member": "2", "note": "Its own record lists a doubt.", "r²SCAN+rVV10": 0.03, "rev-vdW-DF2": 0.04, "RPBE": 0.04}, {"member": "3", "note": "Its own record lists a doubt.", "r²SCAN+rVV10": -0.53, "rev-vdW-DF2": -0.56, "RPBE": -0.49}, {"member": "4", "note": "Its own record lists a doubt.", "r²SCAN+rVV10": 0.54, "rev-vdW-DF2": 0.43, "RPBE": 0.24}, {"member": "5", "note": "Its own record lists a doubt.", "r²SCAN+rVV10": 2.22, "rev-vdW-DF2": 2.22, "RPBE": 1.94}], "agreement": {"margin": 0.03, "rev-vdW-DF2 against r²SCAN+rVV10": {"on_each_member's_sign": {"agree": 4, "disagree": 0, "too_close_to_tell": 1}, "on_each_pair's_order": {"agree": 10, "disagree": 0}, "mean_difference": 0.004, "mean_absolute_difference_as_percent_of_the_mean_size": 8.7, "mean_absolute_difference_in_changes_between_members_as_percent_of_their_mean_size": 9.3}, "RPBE against r²SCAN+rVV10": {"on_each_member's_sign": {"agree": 4, "disagree": 0, "too_close_to_tell": 1}, "on_each_pair's_order": {"agree": 9, "disagree": 1}, "mean_difference": -0.038, "mean_absolute_difference_as_percent_of_the_mean_size": 28.1, "mean_absolute_difference_in_changes_between_members_as_percent_of_their_mean_size": 26.6}}}, {"quantity": "the desorption energy of the lowest adsorbed product found, in eV", "methods_and_checks": ["Plane-wave PAW DFT on slabs in the DFT code, with no zero-point terms. A learned potential proposed the structures, r²SCAN+rVV10 converged them, and any other method is a single point on those. This sort of step hasn't been checked against measurements. In a related check of 14 measured bonds of H, O, Cl and I atoms to metals, r²SCAN+rVV10 overbound by a mean 12% (28% in the four with a halogen), where RPBE erred by 5%. The methods' agreement is therefore also counted without them."], "members": [{"member": "1", "note": "Its own record lists a doubt.", "r²SCAN+rVV10": 4.35, "rev-vdW-DF2": 4.61, "RPBE": 3.19}, {"member": "2", "note": "Its own record lists a doubt.", "r²SCAN+rVV10": 4.71, "rev-vdW-DF2": 4.75, "RPBE": 3.26}, {"member": "3", "note": "Its own record lists a doubt.", "r²SCAN+rVV10": 5.17, "rev-vdW-DF2": 4.98, "RPBE": 3.19}, {"member": "4", "note": "Its own record lists a doubt.", "r²SCAN+rVV10": 5.48, "rev-vdW-DF2": 5.07, "RPBE": 3.32}, {"member": "5", "note": "Its own record lists a doubt.", "r²SCAN+rVV10": 4.73, "rev-vdW-DF2": 3.86, "RPBE": 2.29}], "agreement": {"margin": 0.03, "all methods but RPBE": {"on_each_member's_sign": {"agree": 5, "disagree": 0}, "on_each_pair's_order": {"agree": 8, "disagree": 1, "too_close_to_tell": 1}}, "all methods": {"on_each_member's_sign": {"agree": 5, "disagree": 0}, "on_each_pair's_order": {"agree": 6, "disagree": 2, "too_close_to_tell": 2}}, "rev-vdW-DF2 against r²SCAN+rVV10": {"on_each_member's_sign": {"agree": 5, "disagree": 0}, "on_each_pair's_order": {"agree": 8, "disagree": 1, "too_close_to_tell": 1}, "mean_difference": -0.234, "mean_absolute_difference_as_percent_of_the_mean_size": 7.2, "mean_absolute_difference_in_changes_between_members_as_percent_of_their_mean_size": 99.6}, "RPBE against r²SCAN+rVV10": {"on_each_member's_sign": {"agree": 5, "disagree": 0}, "on_each_pair's_order": {"agree": 6, "disagree": 2, "too_close_to_tell": 2}, "mean_difference": -1.84, "mean_absolute_difference_as_percent_of_the_mean_size": 37.6, "mean_absolute_difference_in_changes_between_members_as_percent_of_their_mean_size": 120.2}}}, {"quantity": "the reaction energy, to the product in the gas, in eV", "methods_and_checks": ["Plane-wave PAW DFT on slabs in the DFT code, with no zero-point terms. A learned potential proposed the structures, r²SCAN+rVV10 converged them, and any other method is a single point on those. This sort of step hasn't been checked against measurements. In a related check of 14 measured bonds of H, O, Cl and I atoms to metals, r²SCAN+rVV10 overbound by a mean 12% (28% in the four with a halogen), where RPBE erred by 5%. The methods' agreement is therefore also counted without them."], "members": [{"member": "1", "note": "Its own record lists a doubt.", "r²SCAN+rVV10": 4.49, "rev-vdW-DF2": 4.9, "RPBE": 3.65}, {"member": "2", "note": "Its own record lists a doubt.", "r²SCAN+rVV10": 4.73, "rev-vdW-DF2": 4.79, "RPBE": 3.29}, {"member": "3", "note": "Its own record lists a doubt.", "r²SCAN+rVV10": 4.64, "rev-vdW-DF2": 4.42, "RPBE": 2.7}, {"member": "4", "note": "Its own record lists a doubt.", "r²SCAN+rVV10": 6.01, "rev-vdW-DF2": 5.51, "RPBE": 3.56}, {"member": "5", "note": "Its own record lists a doubt.", "r²SCAN+rVV10": 6.95, "rev-vdW-DF2": 6.08, "RPBE": 4.23}], "agreement": {"margin": 0.03, "all methods but RPBE": {"on_each_member's_sign": {"agree": 5, "disagree": 0}, "on_each_pair's_order": {"agree": 8, "disagree": 2}}, "all methods": {"on_each_member's_sign": {"agree": 5, "disagree": 0}, "on_each_pair's_order": {"agree": 7, "disagree": 3}}, "rev-vdW-DF2 against r²SCAN+rVV10": {"on_each_member's_sign": {"agree": 5, "disagree": 0}, "on_each_pair's_order": {"agree": 8, "disagree": 2}, "mean_difference": -0.224, "mean_absolute_difference_as_percent_of_the_mean_size": 7.7, "mean_absolute_difference_in_changes_between_members_as_percent_of_their_mean_size": 49.6}, "RPBE against r²SCAN+rVV10": {"on_each_member's_sign": {"agree": 5, "disagree": 0}, "on_each_pair's_order": {"agree": 7, "disagree": 3}, "mean_difference": -1.88, "mean_absolute_difference_as_percent_of_the_mean_size": 35.0, "mean_absolute_difference_in_changes_between_members_as_percent_of_their_mean_size": 75.8}}}]}